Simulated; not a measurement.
{"material": "Sb₂Te₃ on Mo₀.₅W₀.₅Se₂", "family": "stacked monolayers of unlike semiconductors", "design": {"first": "Mo0.5W0.5Se2", "second": "Sb2Te3"}, "what": "The band offsets of one monolayer on another. The barrier for an electron is the second sheet's conduction edge less the first's, and for a hole the first's valence edge less the second's. Where a sheet's two faces are of different elements, the one named last faces the other sheet. A polar sheet's free structure may be given either way up. No sheet's stability was tested. Structures are Cartesian, in Å.", "method": "Each free sheet is relaxed in r²SCAN+rVV10 within its structure type, after a rough relaxation in PBEsol. Its band edges against the vacuum are HSE06's, with r²SCAN's shift by spin–orbit coupling. A slightly strained common cell, relaxed in r²SCAN+rVV10, adds the dipole that joining makes. It stands for a twisted or incommensurate stack, on which the spacing and binding depend. The sheets' mixing of states and screening of each other are left out, as are excitons, and an alloy is one ordered cell. All is in VASP, without spin polarisation.", "check_against_measurements": {"summary": "No barrier for electrons was scored against a measurement in this family. Five between dichalcogenides of Mo, W or Pt were missed by 0.07 eV on average (Baranowski 2017, Li 2021, Catanzaro 2023, Zhao 2024, Zhang 2025). The one that was found for another sheet, from MoS₂ into BN, is converted from two measurements for holes that disagree (Xing 2020, Huberich 2026), and the calculation is 1.3 eV under their mean. The barrier for holes failed its check, mostly through doubtful measurements that it missed by up to 2.8 eV, as from WSe₂ into SnS₂ (Zribi 2019). It was 0.4 to 0.5 eV too small into BN from three dichalcogenides (Ulstrup 2019, Sushko 2020, Magorrian 2022), and 0.4 too large from MoSe₂ into PbI₂ (Xiao 2020). From WS₂ into GaS it is 0.97 eV, against 0.58 for stoichiometric GaS and 0.92 for a sulphur-poor film (Lu 2021). The least change below is a guess from those misses. No binding energy was checked.", "properties": {"barrier for electrons": {"bar": "unchecked", "least_change_taken_as_resolved": "0.6 eV"}}, "failed": {"barrier for holes": "an error in a change of 1.12 eV, against a bar of 0.35 and 1.07 for predicting no change, mostly through three doubtful measurements among nine"}}, "caution": "Some of these results are doubtful; see the notes after them.", "first": {"name": "Mo0.5W0.5Se2", "formula": "MoWSe4", "structure_type": "trigonal prisms, with the metals ordered in a 2×2 cell", "edges_against_the_facing_vacuum_eV": {"r2SCAN": {"valence": -5.431, "conduction": -3.841}, "HSE06": {"valence": -5.625, "conduction": -3.689}, "HSE06_with_spin_orbit_shift": {"valence": -5.459, "conduction": -3.7}}, "edges_in_this_cell's_zone": ["K", "K"], "gap_eV": 1.759, "least_direct_gap_eV": 1.759, "vacuum_rise_from_far_to_facing_side_eV": -0.0, "before_relaxing": {"symbols": ["Se", "Mo", "Se", "Se", "Mo", "Se", "Se", "W", "Se", "Se", "W", "Se"], "cell": [[6.7072, 0.0, 0.0], [-3.3536, 5.808606, 0.0], [0.0, 0.0, 17.349461]], "positions": [[-0.0, 1.936202, 7.0], [0.0, 0.0, 8.674731], [-0.0, 1.936202, 10.349461], [-1.6768, 4.840505, 7.0], [-1.6768, 2.904303, 8.674731], [-1.6768, 4.840505, 10.349461], [3.3536, 1.936202, 7.0], [3.3536, 0.0, 8.674731], [3.3536, 1.936202, 10.349461], [1.6768, 4.840505, 7.0], [1.6768, 2.904303, 8.674731], [1.6768, 4.840505, 10.349461]]}, "relaxed": {"symbols": ["Se", "Mo", "Se", "Se", "Mo", "Se", "Se", "W", "Se", "Se", "W", "Se"], "cell": [[6.614551, 0.000337, 0.0], [-3.306984, 5.727864, 0.0], [0.0, 0.0, 17.327171]], "positions": [[0.001063, 1.909902, 7.0], [0.004813, 0.002779, 8.663585], [0.001063, 1.909902, 10.327171], [-1.652429, 4.773834, 7.0], [-1.648679, 2.866711, 8.663585], [-1.652429, 4.773834, 10.327171], [3.306635, 1.909087, 7.002465], [-0.004978, 5.72499, 8.663585], [3.306635, 1.909087, 10.324706], [1.653143, 4.773019, 7.002465], [1.648514, 2.861058, 8.663585], [1.653143, 4.773019, 10.324706]]}}, "second": {"name": "Sb2Te3", "formula": "Sb2Te3", "structure_type": "five planes, like Bi₂Te₃", "edges_against_the_facing_vacuum_eV": {"r2SCAN": {"valence": -5.108, "conduction": -4.169}, "HSE06": {"valence": -5.252, "conduction": -4.156}, "HSE06_with_spin_orbit_shift": {"valence": -5.186, "conduction": -4.468}}, "edges_in_this_cell's_zone": ["0.35 Å⁻¹ from Γ", "Γ"], "gap_eV": 0.718, "least_direct_gap_eV": 0.953, "vacuum_rise_from_far_to_facing_side_eV": 0.0, "before_relaxing": {"symbols": ["Te", "Sb", "Te", "Sb", "Te"], "cell": [[4.245, 0.0, 0.0], [-2.1225, 3.676278, 0.0], [0.0, 0.0, 19.66]], "positions": [[0.0, 0.0, 7.0], [0.0, 2.450852, 8.415], [2.1225, 1.225426, 9.83], [0.0, 0.0, 11.245], [0.0, 2.450852, 12.66]]}, "relaxed": {"symbols": ["Te", "Sb", "Te", "Sb", "Te"], "cell": [[4.262789, 0.0, 0.0], [-2.131394, 3.691684, 0.0], [0.0, 0.0, 21.381159]], "positions": [[0.0, 0.0, 7.0], [0.0, 2.461122, 8.701821], [2.131394, 1.230561, 10.690579], [-0.0, 0.0, 12.679337], [0.0, 2.461122, 14.381159]]}}, "alignment": "type I, with both carriers lowest in Sb₂Te₃", "barriers_from_first_into_second_eV": {"electron": -0.757, "hole": -0.284}, "stack": {"principal_strains": [[-0.0165, -0.0165], [0.0174, 0.0173]], "spacing_A": 3.616, "rigid_binding_meV_per_A2": 15.89, "rise_of_second_sheet_by_the_dipole_eV": 0.011, "before_relaxing": {"symbols": ["Se", "Mo", "Se", "Se", "Mo", "Se", "Se", "W", "Se", "Se", "W", "Se", "Se", "Mo", "Se", "Se", "Mo", "Se", "Se", "W", "Se", "Se", "W", "Se", "Se", "Mo", "Se", "Se", "Mo", "Se", "Se", "W", "Se", "Se", "W", "Se", "Se", "Mo", "Se", "Se", "Mo", "Se", "Se", "W", "Se", "Se", "W", "Se", "Te", "Sb", "Te", "Sb", "Te", "Te", "Sb", "Te", "Sb", "Te", "Te", "Sb", "Te", "Sb", "Te", "Te", "Sb", "Te", "Sb", "Te", "Te", "Sb", "Te", "Sb", "Te", "Te", "Sb", "Te", "Sb", "Te", "Te", "Sb", "Te", "Sb", "Te", "Te", "Sb", "Te", "Sb", "Te", "Te", "Sb", "Te", "Sb", "Te"], "cell": [[13.010008, 0.0, 0.0], [6.505003, 11.267683, 0.0], [0.0, 0.0, 28.13733]], "positions": [[4.878753, 4.693771, 7.0], [3.252502, 5.628375, 8.663585], [4.878753, 4.693771, 10.327171], [8.131255, 4.693771, 7.0], [6.505004, 5.628375, 8.663585], [8.131255, 4.693771, 10.327171], [3.252502, 1.878785, 7.002465], [8.131255, 2.822905, 8.663585], [3.252502, 1.878785, 10.324706], [6.505004, 1.878785, 7.002465], [4.878753, 2.822905, 8.663585], [6.505004, 1.878785, 10.324706], [11.383757, 4.693771, 7.0], [9.757506, 5.628375, 8.663585], [11.383757, 4.693771, 10.327171], [14.636259, 4.693771, 7.0], [13.010008, 5.628375, 8.663585], [14.636259, 4.693771, 10.327171], [9.757506, 1.878785, 7.002465], [14.636259, 2.822905, 8.663585], [9.757506, 1.878785, 10.324706], [13.010008, 1.878785, 7.002465], [11.383757, 2.822905, 8.663585], [13.010008, 1.878785, 10.324706], [8.131254, 10.327612, 7.0], [6.505003, 11.262217, 8.663585], [8.131254, 10.327612, 10.327171], [11.383756, 10.327612, 7.0], [9.757505, 11.262217, 8.663585], [11.383756, 10.327612, 10.327171], [6.505004, 7.512626, 7.002465], [11.383756, 8.456746, 8.663585], [6.505004, 7.512626, 10.324706], [9.757506, 7.512626, 7.002465], [8.131254, 8.456746, 8.663585], [9.757506, 7.512626, 10.324706], [14.636258, 10.327612, 7.0], [13.010007, 11.262217, 8.663585], [14.636258, 10.327612, 10.327171], [17.88876, 10.327612, 7.0], [16.262509, 11.262217, 8.663585], [17.88876, 10.327612, 10.327171], [13.010008, 7.512626, 7.002465], [17.88876, 8.456746, 8.663585], [13.010008, 7.512626, 10.324706], [16.26251, 7.512626, 7.002465], [14.636258, 8.456746, 8.663585], [16.26251, 7.512626, 10.324706], [4.646669, 7.681788, 21.13733], [6.815003, 6.429824, 19.435509], [4.646669, 5.17786, 17.446751], [4.646669, 7.681788, 15.457993], [6.815003, 6.429824, 13.756171], [8.983338, 7.681788, 21.13733], [11.151672, 6.429824, 19.435509], [8.983338, 5.17786, 17.446751], [8.983338, 7.681788, 15.457993], [11.151672, 6.429824, 13.756171], [13.320007, 7.681788, 21.13733], [15.488342, 6.429824, 19.435509], [13.320008, 5.17786, 17.446751], [13.320007, 7.681788, 15.457993], [15.488342, 6.429824, 13.756171], [2.478334, 3.925894, 21.13733], [4.646669, 2.67393, 19.435509], [2.478335, 1.421965, 17.446751], [2.478334, 3.925894, 15.457993], [4.646669, 2.67393, 13.756171], [6.815004, 3.925894, 21.13733], [8.983338, 2.67393, 19.435509], [6.815004, 1.421965, 17.446751], [6.815004, 3.925894, 15.457993], [8.983338, 2.67393, 13.756171], [11.151673, 3.925894, 21.13733], [13.320007, 2.67393, 19.435509], [11.151673, 1.421965, 17.446751], [11.151673, 3.925894, 15.457993], [13.320007, 2.67393, 13.756171], [0.31, 0.17, 21.13733], [8.983337, 10.185719, 19.435509], [6.815003, 8.933754, 17.446751], [0.31, 0.17, 15.457993], [8.983337, 10.185719, 13.756171], [4.646669, 0.17, 21.13733], [13.320007, 10.185719, 19.435509], [11.151673, 8.933754, 17.446751], [4.646669, 0.17, 15.457993], [13.320007, 10.185719, 13.756171], [8.983339, 0.17, 21.13733], [17.656676, 10.185719, 19.435509], [15.488342, 8.933754, 17.446751], [8.983339, 0.17, 15.457993], [17.656676, 10.185719, 13.756171]]}, "relaxed": {"symbols": ["Se", "Mo", "Se", "Se", "Mo", "Se", "Se", "W", "Se", "Se", "W", "Se", "Se", "Mo", "Se", "Se", "Mo", "Se", "Se", "W", "Se", "Se", "W", "Se", "Se", "Mo", "Se", "Se", "Mo", "Se", "Se", "W", "Se", "Se", "W", "Se", "Se", "Mo", "Se", "Se", "Mo", "Se", "Se", "W", "Se", "Se", "W", "Se", "Te", "Sb", "Te", "Sb", "Te", "Te", "Sb", "Te", "Sb", "Te", "Te", "Sb", "Te", "Sb", "Te", "Te", "Sb", "Te", "Sb", "Te", "Te", "Sb", "Te", "Sb", "Te", "Te", "Sb", "Te", "Sb", "Te", "Te", "Sb", "Te", "Sb", "Te", "Te", "Sb", "Te", "Sb", "Te", "Te", "Sb", "Te", "Sb", "Te"], "cell": [[13.010008, 0.0, 0.0], [6.505003, 11.267683, 0.0], [0.0, 0.0, 28.298545]], "positions": [[4.879616, 4.692039, 7.036331], [3.251902, 5.628942, 8.715958], [4.878745, 4.699031, 10.406995], [8.130479, 4.694549, 7.034117], [6.505123, 5.629073, 8.716102], [8.132074, 4.694702, 10.40446], [3.257039, 1.880097, 7.033135], [8.13228, 2.821872, 8.715889], [3.244119, 1.872111, 10.395988], [6.502654, 1.879147, 7.03922], [4.878848, 2.822037, 8.723113], [6.508779, 1.875487, 10.40393], [11.384667, 4.700451, 7.028509], [9.758063, 5.628459, 8.71679], [11.385074, 4.685818, 10.398522], [14.635416, 4.697434, 7.031274], [13.009798, 5.628335, 8.717145], [14.63399, 4.689974, 10.401353], [9.752758, 1.883579, 7.020694], [14.635426, 2.821763, 8.707727], [9.766714, 1.866076, 10.379485], [13.012256, 1.886854, 7.013397], [11.384063, 2.821728, 8.700044], [13.005716, 1.861935, 10.369318], [8.140639, 10.325917, 7.010474], [6.504921, 11.262095, 8.675846], [8.116195, 10.333087, 10.37219], [11.385539, 10.326799, 7.031248], [9.756855, 11.261725, 8.707079], [11.3786, 10.329637, 10.401381], [6.507813, 7.503963, 7.021825], [11.383145, 8.45627, 8.718085], [6.500783, 7.52416, 10.380538], [9.762611, 7.508744, 7.0319], [8.130867, 8.45674, 8.700659], [9.750555, 7.51674, 10.396187], [14.628772, 10.326465, 7.021022], [13.010227, 11.261425, 8.715992], [14.649884, 10.331009, 10.388573], [17.884745, 10.325961, 7.0], [16.263099, 11.26181, 8.688322], [17.895194, 10.334176, 10.357215], [13.007875, 7.509903, 7.034988], [17.889166, 8.457941, 8.69079], [13.013529, 7.51307, 10.400714], [16.256777, 7.505964, 7.024656], [14.636793, 8.456263, 8.709376], [16.270325, 7.521473, 10.386529], [4.64649, 7.684355, 21.298285], [6.813747, 6.426946, 19.623785], [4.646278, 5.17937, 17.661323], [4.644078, 7.678488, 15.693703], [6.818178, 6.413761, 14.005766], [8.983776, 7.682582, 21.297357], [11.150792, 6.428821, 19.628239], [8.984146, 5.179027, 17.655467], [8.989473, 7.679199, 15.688705], [11.153406, 6.431234, 13.999713], [13.319881, 7.681937, 21.296904], [15.490627, 6.427817, 19.625153], [13.31964, 5.178428, 17.650742], [13.316544, 7.680543, 15.685153], [15.48337, 6.421452, 14.002756], [2.477048, 3.926561, 21.29736], [4.648119, 2.675407, 19.619515], [2.476403, 1.421157, 17.655221], [2.477762, 3.929707, 15.685129], [4.652229, 2.678034, 13.995314], [6.815725, 3.92669, 21.297368], [8.979608, 2.6745, 19.62403], [6.815989, 1.421148, 17.660738], [6.815354, 3.926755, 15.681914], [8.970153, 2.685759, 14.005081], [11.152304, 3.925565, 21.297644], [13.322325, 2.674155, 19.626163], [11.152589, 1.420724, 17.648602], [11.151924, 3.932598, 15.689193], [13.327389, 2.691738, 14.012205], [0.308922, 0.169919, 21.298545], [8.984824, 10.187507, 19.626105], [6.814847, 8.935615, 17.649334], [0.31256, 0.171169, 15.700301], [9.002363, 10.182272, 14.011434], [4.646281, 0.168903, 21.297416], [13.318808, 10.188929, 19.625305], [11.151355, 8.933566, 17.651136], [4.648951, 0.167512, 15.684998], [13.309136, 10.184727, 14.001131], [8.98468, 0.169526, 21.298271], [17.656287, 10.185719, 19.626232], [15.488876, 8.934679, 17.649703], [8.978304, 0.169603, 15.693697], [17.648454, 10.180052, 14.024417]]}}, "notes_on_the_results": {"warnings": ["One barrier is too near zero for this method to settle the type of alignment."]}, "run_times": ["r²SCAN+rVV10 relaxation of a free sheet in VASP, on 5×5 k-points (12 atoms): 2,702 s on 16 vCPUs (Intel Xeon).", "r²SCAN and HSE06 bands of a free sheet in VASP, on 6×6 k-points (12 atoms): 463 s on 60 vCPUs (Intel Xeon).", "r²SCAN bands of a free sheet with spin–orbit coupling in VASP, on 6×6 k-points (12 atoms): 241 s on 60 vCPUs (Intel Xeon).", "r²SCAN+rVV10 relaxation of a free sheet in VASP, on 8×8 k-points (5 atoms): 645 s on 16 vCPUs (Intel Xeon).", "r²SCAN and HSE06 bands of a free sheet in VASP, on 12×12 k-points (5 atoms): 214 s on 16 vCPUs (Intel Xeon).", "r²SCAN bands of a free sheet with spin–orbit coupling in VASP, on 24×24 k-points (5 atoms): 425 s on 16 vCPUs (AMD EPYC).", "r²SCAN+rVV10 search for the stack's spacing in VASP, on 2×2 k-points (93 atoms): 2,517 s on 60 vCPUs (Intel Xeon).", "r²SCAN+rVV10 relaxation of the stack in VASP, on 2×2 k-points (93 atoms): 4,766 s on 60 vCPUs (AMD EPYC).", "r²SCAN+rVV10 energy and dipole of the stack in VASP, on 2×2 k-points (93 atoms): 642 s on 60 vCPUs (Intel Xeon).", "r²SCAN+rVV10 energy and dipole of the stack's lower sheet in VASP, on 2×2 k-points (48 atoms): 403 s on 60 vCPUs (Intel Xeon).", "r²SCAN+rVV10 energy and dipole of the stack's upper sheet in VASP, on 2×2 k-points (45 atoms): 284 s on 60 vCPUs (Intel Xeon)."]}